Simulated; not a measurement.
{"formula": "Ba3SrZn4", "space_group": "P4/mmm", "property": "relaxed structure and formation energy", "method": {"name": "r²SCAN", "program": "dft", "known_error": "On alloys and other crystals with few anions or none in our tests, it missed measured formation enthalpies by 0.05 eV per atom and volumes by 1.5% on average. Its competing phases and elements may have used any of our builds. Put on one zero, their energies agreed within 0.13 meV per atom in nine of ten, but about one magnetic run in fifty ended in another state."}, "notes": ["A learned potential took the relaxation's first steps, and DFT finished it. No distortion of lower symmetry was looked for, except any that an order of spins or orbitals brings, so the crystal may be unstable against one.", "The hull is built from a list of measured and predicted phases of these elements, in the same method. Most of those were relaxed by a learned potential and then loosely by DFT, which in a few left the potential's cell as it was.", "The states at the Fermi level are averaged over about 0.1 eV.", "A label such as Ba1 counts that element's sites, in the structure's order.", "The formation energy is relative to bcc Ba, fcc Sr (ferromagnetic in r²SCAN, unlike the real metal; the moments lower that metal by about 8 meV per Sr atom) and hcp Zn.", "Our list of phases has no other structure of this formula, so none was compared."], "structure": {"cell": {"a": 4.025, "c": 16.121}, "sites": [["Ba", "1a", 0, 0, 0], ["Ba", "2g", 0, 0, 0.2552], ["Sr", "1b", 0, 0, 0.5], ["Zn", "2h", 0.5, 0.5, 0.1264], ["Zn", "2h", 0.5, 0.5, 0.3868]], "relaxed_in": "r²SCAN", "before_relaxation": {"source": "a calculated one from the Alexandria database", "space_group": "P4/mmm", "cell": {"a": 4.068, "c": 16.211}, "sites": [["Ba", "1a", 0, 0, 0], ["Ba", "2g", 0, 0, 0.2559], ["Sr", "1b", 0, 0, 0.5], ["Zn", "2h", 0.5, 0.5, 0.1273], ["Zn", "2h", 0.5, 0.5, 0.3856]]}}, "values": {"formation_energy_eV_per_atom": -0.158, "energy_above_hull_meV_per_atom": 38, "cohesive_energy_eV_per_atom": 1.88, "band_gap_eV": 0.0, "states_at_fermi_level_per_eV_per_atom": 0.7, "unenhanced_sommerfeld_coefficient_mJ_per_K2_per_mol_of_atoms": 1.66, "density_g_per_cm3": 4.84, "volume_Å3_per_atom": 32.65, "magnetic_order": "none", "dimensions_of_bonding": 3, "is_polar": false, "nearest_neighbours_Å": {"Sr–Zn": 3.38, "Ba–Zn": 3.5}, "neighbours": {"Ba1": "8 Zn at 3.50 Å and 6 Ba (4 at 4.02 and 2 at 4.11 Å)", "Ba2": "8 Zn (4 at 3.52 and 4 at 3.55 Å), 1 Sr at 3.95 Å and 5 Ba (4 at 4.02 and 1 at 4.11 Å)", "Sr": "8 Zn at 3.38 Å and 2 Ba at 3.95 Å", "Zn1": "8 Ba (4 at 3.50 and 4 at 3.52 Å)", "Zn2": "4 Sr at 3.38 Å and 4 Ba at 3.55 Å"}, "shortest_distances_of_other_pairs_Å": {"Zn–Zn": 3.65}, "lowest_mixture_of_other_formulas": [{"formula": "Ba2Zn", "space_group": "I4/mmm", "share_of_atoms": 0.469, "formation_energy_eV_per_atom": -0.149, "structure_is_from": "the Materials Project"}, {"formula": "SrZn2", "space_group": "Imma", "share_of_atoms": 0.375, "formation_energy_eV_per_atom": -0.246, "structure_is_from": "the Materials Project"}, {"formula": "Ba2Zn3", "space_group": "Immm", "share_of_atoms": 0.156, "formation_energy_eV_per_atom": -0.215, "structure_is_from": "Alexandria"}], "energy_above_that_mixture_meV_per_atom": 38}, "notes_on_the_results": {"notes": ["The relaxed crystal is itself among the listed phases, one from Alexandria.", "No lower state came from starting with parallel or opposed spins."]}, "run_times": {"relaxation_and_ground_state": ["The learned potential PET-MAD, first guess at the structure, which DFT may not use (8 atoms): 14 s on 4 vCPUs (AMD EPYC).", "r²SCAN single point, 11 runs: from 9 s (8 atoms, 144 k-points, light settings) to 25 s (16 atoms, 72 k-points, spin-polarised, light settings) on 4 vCPUs (AMD EPYC), summing to 3.3 min.", "r²SCAN relaxation (8 atoms, 243 k-points, 4 steps): 9 s on 16 vCPUs (AMD EPYC).", "r²SCAN single point with band energies (8 atoms, 196 k-points, bands at 103 k-points): 6 s on 16 vCPUs (AMD EPYC).", "Together these used 18 vCPU-minutes."]}}